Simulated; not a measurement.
{"material": "amorphous As₂₃Ga₁₇Se₆₀", "family": "selector and phase-change alloys", "design": {"base": "Se", "second": "As", "second_percent": 23, "third": "Ga", "third_percent": 17, "fourth": null, "fourth_percent": 0}, "nominal_atomic_percent": {"As": 23.0, "Ga": 17.0, "Se": 60.0}, "method": "One cell of this glass, which learned potentials quenched from the melt and DFT then relaxed. One cell's values scatter about the glass's. The melts were cooled under a load, which was chosen to bring six trial glasses near their measured densities. So fast a quench leaves more disorder than a real glass has, and the composition may really crystallise or unmix. VASP then calculated the cells in r²SCAN+rVV10 at one k-point, without spin. A cell counts as relaxed if no force is over 0.15 eV/Å. A learned potential proposes how the ions follow a strain or a field, and directions in which it slides are pinned. That can leave one cell's modulus a fifth too high. The moduli are Voigt's averages, an upper bound. Neighbours are counted within 0.4 Å of the sum of their covalent radii but not across four-membered rings, and their means are over the atoms. The mean bond length averages each kind of bond's median. The formation energy is from the elements' crystals and molecules, whose runs had their own cutoff and k-meshes, with no correction. The electrons' responses are plain r²SCAN's. The spectrum is of independent electrons on a finer mesh, with the empty bands raised by HSE06's shift. Tauc's line is fitted where α is 100,000 to 400,000 per cm. The index is at 1550 nm, from that spectrum alone. The index leaves out the defects' absorption, below the Tauc gap or under 0.25 eV in r²SCAN. A nearly gapless cell's index can be a fifth from the others'.", "check_against_measurements": {"summary": "Against measurements on chalcogenide films and glasses, this method's mean error, and its root-mean-square error in a change, were: density 3% low and 4% (32 cases, and 1 with no value); Young's modulus 14% low and 20% (32 cases); index 7% high and 11% (18 cases); dielectric constant κ 4% high and 24% (8 cases, and 2 with no value); Tauc gap 22% low and 29% (27 cases). Over amorphous materials of all sorts, they were 1% high and 2% for 50 bond lengths, and 1% high and 13% for 53 coordination numbers. Between like materials the Tauc gap did no better than predicting no change. There were too few cases to judge dielectric constant κ. No formation energy or thermal conductivity was compared.", "properties": {"density": {"bar": "met", "least_change_taken_as_resolved": "10%"}, "Young's modulus": {"bar": "missed, with an error in a change of 20%, against a bar of 13% and 44% for predicting no change", "least_change_taken_as_resolved": "22%"}, "refractive index": {"bar": "missed, with an error in a change of 11%, against a bar of 3.5% and 22% for predicting no change", "least_change_taken_as_resolved": "13%"}, "mean bond length": {"bar": "missed, with an error in a change of 2.7% among films, against a bar of 2% and 22% for predicting no change", "least_change_taken_as_resolved": "4%"}, "mean coordination number": {"bar": "missed, with an error in a change of 13% (15% among films), against a bar of 10% and 69% for predicting no change", "least_change_taken_as_resolved": "17%"}}, "failed": {"Tauc gap, between like materials": "an error in a change of 29%, against a bar of 9% and 24% for predicting no change"}}, "atoms_in_the_cell": {"As": 23, "Ga": 17, "Se": 60}, "density_g_per_cm3": 4.548, "youngs_modulus_gpa": 24.123, "mean_coordination": 2.72, "mean_bond_length_angstrom": 2.419, "formation_energy_ev_per_atom": -0.256, "refractive_index": 2.816, "tauc_gap_ev": 1.287, "bulk_modulus_gpa": 17.846, "shear_modulus_gpa": 9.462, "hse06_gap_between_levels_at_gamma_ev": 0.286, "failures": ["It gave no response to a field. Its gap in r²SCAN is under 0.25 eV, which is too narrow for a finite field."], "structure_from_the_learned_potential": {"cubic_cell_side_angstrom": 14.027, "positions_angstrom": {"As": [[10.11, 12.878, 8.279], [8.952, 10.889, 12.975], [4.747, 6.59, 5.16], [6.679, 1.693, 13.261], [10.034, 3.278, 10.771], [9.705, 4.18, 5.334], [3.441, 3.372, 5.742], [2.217, 12.693, 12.836], [3.193, 8.718, 8.889], [4.381, 2.361, 12.563], [10.912, 0.777, 1.929], [6.95, 6.916, 12.223], [0.926, 11.499, 3.793], [8.587, 13.067, 0.086], [13.769, 13.751, 3.637], [3.468, 12.124, 3.79], [3.26, 0.957, 1.25], [13.363, 0.138, 10.538], [0.498, 2.574, 8.668], [2.238, 6.406, 1.543], [1.833, 2.954, 1.855], [8.429, 0.376, 4.71], [0.937, 6.134, 5.041]], "Ga": [[10.791, 7.67, 5.024], [12.248, 4.966, 7.552], [6.38, 4.092, 9.922], [1.131, 10.762, 10.287], [9.397, 10.124, 2.453], [13.458, 12.088, 6.891], [7.874, 11.81, 7.906], [12.818, 3.251, 0.221], [7.727, 1.408, 8.401], [5.621, 4.361, 1.138], [7.562, 9.095, 5.49], [3.818, 9.293, 12.433], [10.944, 6.563, 10.509], [9.634, 9.557, 10.089], [2.136, 9.548, 1.001], [7.925, 6.408, 3.089], [4.954, 0.04, 6.562]], "Se": [[0.11, 10.41, 1.896], [1.817, 8.188, 13.056], [7.586, 5.641, 0.879], [7.461, 9.922, 9.259], [6.145, 2.054, 1.562], [11.29, 9.628, 3.83], [10.305, 5.757, 3.504], [0.07, 4.895, 9.073], [4.571, 2.547, 10.226], [11.816, 1.543, 12.745], [12.888, 7.007, 6.296], [12.322, 1.528, 8.872], [6.213, 13.545, 8.596], [3.861, 5.366, 7.069], [10.586, 9.98, 0.4], [6.997, 3.512, 7.716], [3.697, 11.22, 0.163], [6.64, 5.159, 4.659], [1.152, 13.956, 0.512], [3.277, 1.646, 7.346], [3.595, 4.569, 2.646], [11.905, 3.341, 5.846], [1.001, 3.72, 5.368], [12.634, 2.37, 2.453], [6.002, 6.624, 9.786], [10.074, 4.976, 8.837], [0.746, 12.686, 8.871], [9.094, 7.701, 6.651], [3.642, 10.666, 10.372], [10.481, 11.511, 11.252], [4.552, 4.678, 13.039], [9.021, 1.145, 10.405], [0.119, 6.16, 2.793], [7.578, 11.485, 5.576], [0.841, 8.604, 9.324], [11.485, 5.211, 13.954], [3.746, 6.895, 10.404], [13.987, 0.195, 5.911], [1.094, 1.728, 10.878], [8.05, 4.253, 11.689], [9.579, 0.846, 6.859], [6.196, 1.179, 4.885], [3.709, 12.03, 6.119], [1.13, 3.798, 13.791], [9.227, 7.749, 11.855], [11.922, 13.632, 0.036], [6.335, 13.348, 13.199], [0.262, 11.411, 12.419], [11.206, 11.341, 6.864], [5.365, 8.529, 6.353], [3.364, 8.223, 2.595], [8.032, 12.171, 2.235], [11.431, 13.08, 3.513], [12.616, 5.528, 11.887], [7.417, 8.755, 3.053], [6.117, 9.043, 12.936], [0.537, 10.249, 5.734], [9.078, 2.54, 3.669], [11.601, 8.464, 9.263], [2.999, 0.457, 3.614]]}}, "structure_relaxed_by_dft": {"cubic_cell_side_angstrom": 14.081, "positions_angstrom": {"As": [[10.177, 12.965, 8.428], [9.092, 10.741, 13.048], [4.965, 6.683, 5.162], [6.631, 1.609, 13.278], [10.032, 3.208, 10.837], [9.954, 4.058, 5.308], [3.524, 3.527, 5.751], [2.174, 12.694, 12.919], [3.131, 8.691, 8.983], [4.293, 2.293, 12.601], [11.027, 0.806, 1.983], [6.917, 6.96, 12.206], [0.983, 11.616, 3.819], [8.851, 12.982, 14.074], [13.967, 13.882, 3.71], [3.539, 12.258, 3.766], [3.16, 1.027, 1.287], [13.322, 0.011, 10.528], [0.501, 2.492, 8.8], [2.214, 6.403, 1.514], [1.698, 2.99, 1.892], [8.453, 0.472, 4.79], [0.86, 6.177, 4.98]], "Ga": [[10.884, 7.579, 5.013], [12.316, 4.847, 7.61], [6.36, 4.046, 10.046], [1.067, 10.783, 10.362], [9.634, 10.142, 2.44], [13.522, 12.202, 6.931], [7.958, 11.888, 7.937], [12.784, 3.43, 0.206], [7.71, 1.384, 8.496], [5.502, 4.224, 1.247], [7.378, 9.359, 5.274], [3.754, 9.312, 12.561], [10.905, 6.537, 10.364], [9.561, 9.527, 10.019], [2.052, 9.579, 1.099], [8.153, 6.454, 3.118], [4.996, 0.172, 6.576]], "Se": [[0.053, 10.529, 1.958], [1.751, 8.187, 13.22], [7.535, 5.414, 1.132], [7.453, 9.842, 9.023], [6.033, 1.852, 1.509], [11.322, 9.65, 4.06], [10.502, 5.737, 3.467], [0.092, 4.856, 9.121], [4.446, 2.606, 10.287], [11.851, 1.716, 12.755], [12.889, 6.961, 6.363], [12.353, 1.484, 8.895], [6.2, 13.57, 8.597], [3.926, 5.602, 7.019], [10.783, 9.834, 0.384], [6.948, 3.49, 7.832], [3.65, 11.217, 0.21], [7.4, 5.852, 5.406], [1.079, 13.976, 0.531], [3.319, 1.798, 7.341], [3.531, 4.551, 2.72], [12.122, 3.247, 5.827], [1.081, 3.787, 5.459], [12.645, 2.517, 2.426], [5.924, 6.579, 9.866], [10.099, 4.838, 8.778], [0.747, 12.749, 8.957], [8.728, 7.555, 6.488], [3.563, 10.654, 10.452], [10.486, 11.421, 11.213], [4.63, 4.578, 13.133], [8.94, 1.113, 10.544], [0.051, 6.079, 2.73], [7.82, 11.628, 5.551], [0.765, 8.626, 9.363], [11.436, 5.378, 13.905], [3.663, 6.856, 10.507], [0.093, 0.232, 5.991], [0.971, 1.626, 11.046], [8.069, 4.25, 11.769], [9.584, 0.891, 6.969], [6.289, 1.409, 4.999], [3.8, 12.192, 6.097], [1.108, 3.817, 13.835], [9.22, 7.721, 11.774], [12.016, 13.853, 14.035], [6.569, 13.31, 13.182], [0.189, 11.453, 12.491], [11.255, 11.482, 6.939], [5.163, 8.824, 6.061], [3.271, 8.2, 2.678], [8.453, 12.303, 2.249], [11.661, 13.162, 3.529], [12.573, 5.511, 11.797], [7.577, 8.794, 2.895], [6.102, 9.11, 12.858], [0.605, 10.393, 5.785], [9.207, 2.532, 3.621], [11.418, 8.41, 8.973], [3.075, 0.529, 3.645]]}}, "run_times": ["melt and quench on a learned NEP in LAMMPS, and an anneal on PET-MAD-S 1.6, 6 runs (100 atoms): 769 to 1,109 s each on 4 vCPUs (AMD EPYC, Intel Xeon).", "r²SCAN+rVV10 relaxation in VASP, 6 runs (100 atoms): 587 to 922 s each on 16 vCPUs (AMD EPYC, Intel Xeon).", "a step, with no result, 4 runs: 90 to 163 s each on 16 vCPUs (AMD EPYC, Intel Xeon).", "r²SCAN+rVV10 elastic constants in VASP, 6 runs (100 atoms): 803 to 1,237 s each on 16 vCPUs (AMD EPYC, Intel Xeon).", "HSE06 levels in VASP, 4 runs (100 atoms): 166 to 1,307 s each on 16 vCPUs (AMD EPYC, Intel Xeon).", "r²SCAN optical spectrum in VASP, 4 runs (100 atoms): 471 to 866 s each on 16 vCPUs (AMD EPYC)."]}